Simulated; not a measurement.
{"formula": "Zn2(TeO3)Br2", "space_group": "Pccn", "property": "band gap", "method": {"name": "HSE06, without phonons or spin–orbit coupling, but for the values that name the coupling", "program": "dft", "known_error": "In our tests on crystals other than halides to which it gave 4 to 6 eV, HSE06 missed 14 measured band gaps by 0.4 eV on average, nearly always too narrow, and 28 edges of absorption by as much, either way."}, "notes": ["The change that spin–orbit coupling makes to the gap is from HSE06 made self-consistent with it.", "HSE06's band edges weren't searched for again with the coupling, so its gap with that may really be narrower.", "Coordinates of k are in the reciprocal axes of the conventional cell."], "caution": "The crystal's structure or ground state is in some doubt; see the notes after the results.", "values": {"band_gap_eV": 4.55, "gap_type": "indirect", "valence_top_at": "Γ", "conduction_bottom_at": "zone-boundary point k = (0.5, 0.5, 0)", "least_direct_gap_eV": 4.58, "least_direct_gap_at": "Γ", "band_gap_with_spin_orbit_eV": 4.43, "gap_type_with_spin_orbit": "indirect, but nearly direct", "least_direct_gap_with_spin_orbit_eV": 4.46}, "structure": {"cell": {"a": 10.487, "b": 15.97, "c": 7.647}, "sites": [["Zn", "8e", 0.0089, 0.1078, 0.1591], ["Zn", "8e", 0.2361, 0.0237, 0.3998], ["Te", "8e", 0.0286, 0.0945, 0.7104], ["Br", "8e", 0.0877, 0.2122, 0.3471], ["Br", "8e", 0.2078, 0.6287, 0.4423], ["O", "8e", 0.0575, 0.0108, 0.3065], ["O", "8e", 0.0893, 0.0778, 0.94], ["O", "8e", 0.1895, 0.0535, 0.6447]], "relaxed_in": "r²SCAN+rVV10", "starting_structure": "a measured one from the Crystallography Open Database"}, "ground_state": {"method": "r²SCAN+rVV10", "program": "dft", "energy_above_hull_meV_per_atom": 0, "band_gap_eV": 3.78, "band_gap_with_spin_orbit_eV": 3.66, "magnetic_order": "none"}, "notes_on_the_results": {"notes": ["The remaining notes are on the crystal's structure and ground state.", "The ground state's band edges weren't searched for again with spin–orbit coupling, so its gap with that may be too wide."]}, "run_times": {"this_property": ["HSE06 single point with band energies, 2 runs (64 atoms, 4 k-points): 26 s (bands at 1 k-point) and 1.7 min (bands at 6 k-points) on 32 vCPUs.", "HSE06+SOC single point with band energies (64 atoms, 4 k-points, bands at 1 k-point): 2.7 min on 32 vCPUs (AMD EPYC).", "Together these used 2.5 vCPU-hours."]}}